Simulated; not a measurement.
{"formula": "Mg14ZnCrO16", "space_group": "Pmmm", "property": "relaxed structure and formation energy", "method": {"name": "r²SCAN+U (U = 1 eV on Cr)", "program": "dft", "known_error": "On oxides and halides with a U in our tests, it missed measured formation enthalpies by 0.03 eV per atom and volumes by 1% on average. Its competing phases and elements may have used any of our builds. Put on one zero, their energies agreed within 0.13 meV per atom in nine of ten, but about one magnetic run in fifty ended in another state."}, "notes": ["A learned potential took the relaxation's first steps, and DFT finished it. No distortion of lower symmetry was looked for, except any that an order of spins or orbitals brings, so the crystal may be unstable against one.", "The hull is built from a list of measured and predicted phases of these elements, in the same method. Most of those were relaxed by a learned potential and then loosely by DFT, which in a few left the potential's cell as it was.", "The energies of the metals with a U, and of O₂, F₂ and Cl₂, each have a shift that is fitted to measured formation enthalpies.", "A label such as Mg1 counts that element's sites, in the structure's order.", "The formation energy is relative to hcp Mg, hcp Zn, Cr's fitted energy and O₂'s fitted energy.", "In our tests on oxides, the gap in r²SCAN with a U missed measured ones by 0.5 eV on average, and was about as often too wide as too narrow.", "r²SCAN+U can choose the wrong magnetic order, or give one to a crystal that really has none."], "caution": "Some of these results are doubtful; see the notes after them.", "structure": {"cell": {"a": 4.216, "b": 8.398, "c": 8.52}, "sites": [["Mg", "1a", 0, 0, 0], ["Mg", "1c", 0, 0, 0.5], ["Mg", "2o", 0.5, 0.2499, 0], ["Mg", "2p", 0.5, 0.25, 0.5], ["Mg", "2s", 0.5, 0, 0.2497], ["Mg", "2t", 0.5, 0.5, 0.2459], ["Mg", "4u", 0, 0.2507, 0.2472], ["Zn", "1e", 0, 0.5, 0], ["Cr", "1g", 0, 0.5, 0.5], ["O", "1b", 0.5, 0, 0], ["O", "1d", 0.5, 0, 0.5], ["O", "1f", 0.5, 0.5, 0], ["O", "1h", 0.5, 0.5, 0.5], ["O", "2m", 0, 0.2424, 0], ["O", "2n", 0, 0.2516, 0.5], ["O", "2q", 0, 0, 0.2523], ["O", "2r", 0, 0.5, 0.2383], ["O", "4v", 0.5, 0.2505, 0.2505]], "relaxed_in": "r²SCAN+U (U = 1 eV on Cr)", "before_relaxation": {"source": "a calculated one from the Materials Project", "space_group": "Pmmm", "cell": {"a": 4.269, "b": 8.508, "c": 8.631}, "sites": [["Mg", "1a", 0, 0, 0], ["Mg", "1c", 0, 0, 0.5], ["Mg", "2o", 0.5, 0.2503, 0], ["Mg", "2p", 0.5, 0.249, 0.5], ["Mg", "2s", 0.5, 0, 0.2494], ["Mg", "2t", 0.5, 0.5, 0.2462], ["Mg", "4u", 0, 0.2505, 0.2473], ["Zn", "1e", 0, 0.5, 0], ["Cr", "1g", 0, 0.5, 0.5], ["O", "1b", 0.5, 0, 0], ["O", "1d", 0.5, 0, 0.5], ["O", "1f", 0.5, 0.5, 0], ["O", "1h", 0.5, 0.5, 0.5], ["O", "2m", 0, 0.2424, 0], ["O", "2n", 0, 0.2502, 0.5], ["O", "2q", 0, 0, 0.2518], ["O", "2r", 0, 0.5, 0.2392], ["O", "4v", 0.5, 0.2505, 0.2507]]}}, "values": {"formation_energy_eV_per_atom": -2.859, "energy_above_hull_meV_per_atom": 55, "band_gap_eV": 0.57, "density_g_per_cm3": 3.93, "volume_Å3_per_atom": 9.43, "magnetic_order": "ferromagnetic", "kind_of_order_is_decided_in_this_method": false, "net_moment_μB_per_formula_unit": 4.0, "dimensions_of_bonding": 3, "is_polar": false, "nearest_neighbours_Å": {"Zn–O": 2.03, "Mg–O": 2.04, "Cr–O": 2.09}, "neighbours": {"Mg1, Mg2, Mg3, Mg4, Mg5, Mg6 and Mg7": "6 O at 2.04 to 2.16 Å [MgO₆ octahedron]", "Zn": "6 O (2 at 2.03, 2 at 2.11 and 2 at 2.16 Å) [ZnO₆ octahedron]", "Cr": "6 O (2 at 2.09, 2 at 2.11 and 2 at 2.23 Å) [CrO₆ octahedron]", "O1, O2, O7 and O9": "6 Mg at 2.10 to 2.15 Å", "O3": "4 Mg at 2.10 Å and 2 Zn at 2.11 Å", "O4": "4 Mg (2 at 2.10 and 2 at 2.16 Å) and 2 Cr at 2.11 Å", "O5": "5 Mg (1 at 2.04 and 4 at 2.11 Å) and 1 Zn at 2.16 Å", "O6": "1 Cr at 2.09 Å and 5 Mg (3 at 2.11 and 2 at 2.15 Å)", "O8": "1 Zn at 2.03 Å, 4 Mg (2 at 2.09 and 2 at 2.11 Å) and 1 Cr at 2.23 Å"}, "shortest_distances_of_other_pairs_Å": {"Mg–Mg": 2.97, "Mg–Zn": 2.97, "Mg–Cr": 2.98}, "lowest_mixture_of_other_formulas": [{"formula": "MgO", "space_group": "Fm-3m", "share_of_atoms": 0.875, "formation_energy_eV_per_atom": -3.047, "structure_is_from": "the Materials Project"}, {"formula": "ZnCr2O4", "space_group": "Fd-3m", "share_of_atoms": 0.109, "formation_energy_eV_per_atom": -2.261, "structure_is_from": "the Materials Project"}, {"formula": "Zn", "share_of_atoms": 0.016}], "energy_above_that_mixture_meV_per_atom": 55}, "notes_on_the_results": {"notes": ["Another state ties with parallel spins, which are shown by convention.", "Through its 6 O, each Mg shares edges with 8 to 12 Mg, 0 to 2 Zn and 0 to 2 Cr, and corners with 4 to 6 Mg (Mg–O–Mg 176 to 180°), 0 to 2 Zn and 0 to 2 Cr. Through its 6 O, Zn shares edges with 12 Mg, and corners with 2 Mg, 2 Zn (Zn–O–Zn 180°) and 2 Cr. Through its 6 O, Cr shares edges with 12 Mg, and corners with 2 Mg, 2 Zn and 2 Cr (Cr–O–Cr 180°).", "No other structure of this formula was found to lie lower.", "The magnetic order is undecided, since the lowest states are too close to rank with confidence.", "The gap depends on the order: in r²SCAN+U and on the same k-points, another state, with opposed spins and no net moment, has a gap that is 0.15 eV wider.", "Occupations of the d shells' natural orbitals, out of 1 for each spin, with U = 1 eV on Cr: Cr, majority 1.00 × 3, 0.96, 0.25 and minority 0.16, 0.12, 0.06 × 3.", "The electrons with a U may settle in several states, and this is the lowest that a search found in this cell.", "Whether the band gap is direct is left open, since the calculated cell is nearly 16 copies of a smaller one, whose bands it folds together."]}, "run_times": {"relaxation_and_ground_state": ["The learned potential PET-OMat, first guess at the structure, which DFT may not use (32 atoms): 12 s on 4 vCPUs (AMD EPYC).", "r²SCAN+U single point, 4 runs (32 atoms, spin-polarised): from 13 s (24 k-points, light settings) to 36 s (32 k-points) on 4 vCPUs (AMD EPYC), summing to 1.7 min.", "r²SCAN+U single point, 16 runs (spin-polarised): from 12 s (32 atoms, 72 k-points, light settings) to 52 s (64 atoms, 96 k-points) on 16 vCPUs (AMD EPYC), summing to 6.0 min.", "r²SCAN+U search for the lowest filling of the orbitals, 2 runs (32 atoms, 8 k-points, spin-polarised, light settings): 25 to 28 s each on 4 vCPUs (AMD EPYC).", "r²SCAN+U relaxation, 2 runs (spin-polarised): 25 s (32 atoms, 72 k-points, 6 steps) and 37 s (64 atoms, 3×3×3 k-mesh, 7 steps) on 16 vCPUs (AMD EPYC).", "r²SCAN+U single point with band energies, 3 runs (32 atoms, 192 k-points, spin-polarised): from 23 s (bands at 10 k-points) to 45 s (bands at 111 k-points) on 16 vCPUs (AMD EPYC), summing to 94 s.", "Together these used 2.5 vCPU-hours."]}}